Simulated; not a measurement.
{"formula": "AgAlCl5", "space_group": "C2/c", "property": "relaxed structure and formation energy", "method": {"name": "r²SCAN+rVV10", "program": "dft"}, "notes": ["A learned potential took the relaxation's first steps, and DFT finished it. No distortion of lower symmetry was looked for, except any that an order of spins or orbitals brings, so the crystal may be unstable against one.", "The hull is built from a list of measured and predicted phases of these elements, in the same method. Most of those were relaxed by a learned potential and then loosely by DFT, which in a few left the potential's cell as it was.", "In our tests the cohesive energies of 22 transition metals missed by 0.4 eV per atom on average, and a compound carries its elements' errors in proportion.", "A label such as Cl1 counts that element's sites, in the structure's order.", "The formation energy is relative to fcc Ag, fcc Al and Cl₂ molecules.", "Our list of phases has no other structure of this formula, so none was compared.", "Its gap is called direct or indirect in the zone of the magnetic cell, which is twice as large as the crystal's primitive cell and folds its bands.", "r²SCAN+rVV10 can choose the wrong magnetic order, or give one to a crystal that really has none."], "caution": "Some of these results are doubtful; see the notes after them.", "values": {"formation_energy_eV_per_atom": -1.275, "energy_above_hull_meV_per_atom": 32, "cohesive_energy_eV_per_atom": 3.2, "band_gap_eV": 0.47, "gap_is_direct": true, "least_direct_gap_eV": 0.47, "density_g_per_cm3": 2.79, "volume_Å3_per_atom": 26.49, "magnetic_order": "antiferromagnetic", "kind_of_order_is_decided_in_this_method": true, "net_moment_μB_per_formula_unit": 0.0, "dimensions_of_bonding": 3, "is_polar": false, "nearest_neighbours_Å": {"Al–Cl": 2.12, "Ag–Cl": 2.42}, "neighbours": {"Ag": "6 Cl (2 at 2.42, 2 at 2.52 and 2 at 2.97 Å) [AgCl₆ octahedron, uneven bonds, angles 78 to 102°]", "Al": "4 Cl (2 at 2.12 and 2 at 2.18 Å) [AlCl₄ tetrahedron, angles 106 to 116°]", "Cl1": "2 Ag at 2.42 Å (127° apart)", "Cl2": "1 Al at 2.18 Å and 1 Ag at 2.52 Å (Al–Cl–Ag 115°)", "Cl3": "1 Al at 2.12 Å and 1 Ag at 2.97 Å (Al–Cl–Ag 129°)"}, "shortest_distances_of_other_pairs_Å": {"Ag–Al": 3.96}, "lowest_mixture_of_other_formulas": [{"formula": "AlCl3", "space_group": "C2/m", "share_of_atoms": 0.571, "formation_energy_eV_per_atom": -1.856, "structure_is_from": "the Materials Project"}, {"formula": "Ag3Cl5", "space_group": "C2/m", "share_of_atoms": 0.381, "formation_energy_eV_per_atom": -0.621, "structure_is_by_analogy": true}, {"formula": "Cl2", "space_group": "Cmce", "share_of_atoms": 0.048, "formation_energy_eV_per_atom": -0.207, "structure_is_from": "the Materials Project"}], "energy_above_that_mixture_meV_per_atom": 32}, "structure": {"cell": {"a": 9.049, "b": 10.161, "c": 8.642, "beta": 111.03}, "sites": [["Ag", "4a", 0, 0, 0], ["Al", "4e", 0, 0.3262, 0.25], ["Cl", "4e", 0, 0.8937, 0.25], ["Cl", "8f", 0.1398, 0.2031, 0.1477], ["Cl", "8f", 0.1647, 0.4366, 0.4441]], "relaxed_in": "r²SCAN+rVV10", "before_relaxation": {"source": "a calculated one from the Alexandria database", "space_group": "C2/c", "cell": {"a": 9.653, "b": 10.625, "c": 8.868, "beta": 110.95}, "sites": [["Ag", "4a", 0, 0, 0], ["Al", "4e", 0, 0.3176, 0.25], ["Cl", "4e", 0, 0.9036, 0.25], ["Cl", "8f", 0.1261, 0.1983, 0.1405], ["Cl", "8f", 0.1616, 0.4248, 0.4313]]}}, "notes_on_the_results": {"notes": ["Through its 6 Cl, Ag shares corners with 2 Ag (Ag–Cl–Ag 127°) and 4 Al. Through its 4 Cl, Al shares corners with 4 Ag.", "The relaxed crystal is itself among the listed phases, one from Alexandria.", "In r²SCAN+rVV10, a gap as narrow as this crystal's is often half the real one, or less."], "on_the_method": {"known_error": "On compounds with a large volume per atom in our tests, it missed measured formation enthalpies by 0.06 eV per atom and volumes by 1.7% on average. Its competing phases and elements may have used any of our builds. Put on one zero, their energies agreed within 0.13 meV per atom in nine of ten, but about one magnetic run in fifty ended in another state."}}, "run_times": {"relaxation_and_ground_state": ["The learned potential PET-MAD, first guess at the structure, which DFT may not use (14 atoms): 15 s on 4 vCPUs (AMD EPYC).", "r²SCAN+rVV10 single point (14 atoms, 30 k-points, spin-polarised): 32 s on 4 vCPUs (Intel Xeon).", "r²SCAN+rVV10 single point, 9 runs (light settings): from 5 s (14 atoms, 96 k-points) to 41 s (28 atoms, 48 k-points, spin-polarised) on 16 vCPUs, summing to 2.6 min.", "r²SCAN+rVV10 relaxation, 6 runs: from 21 s (14 atoms, 96 k-points, 10 steps) to 60 s (28 atoms, 32 k-points, spin-polarised, 8 steps) on 16 vCPUs (Intel Xeon), summing to 4.0 min.", "r²SCAN+rVV10 single point with band energies, 2 runs (28 atoms, 60 k-points, spin-polarised): 80 s (bands at 36 k-points) and 97 s (bands at 77 k-points) on 16 vCPUs (Intel Xeon).", "Together these used 2.6 vCPU-hours."]}}